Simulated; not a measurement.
{"formula": "Pr7AlBr12", "space_group": "R-3", "property": "band gap", "method": {"name": "HSE06, without phonons or spin–orbit coupling", "program": "our DFT code", "known_error": "In our tests HSE06 closed several narrow gaps, of up to 0.3 eV, and an optical one of 0.75 eV. A zero can also be false where the real crystal has a lower symmetry."}, "notes": ["The calculation keeps the crystal's symmetry, so it could miss a gap that needs orbitals or charges to order, or atoms to pair.", "The remaining notes are on the crystal's structure and ground state.", "Pr is calculated as trivalent, with its 4f electrons held in the core, so their moment and levels are left out. Its PAW file is pslibrary's, regenerated with an added f projector that was set by agreement with VASP."], "caution": "The crystal's structure or ground state is in some doubt; see the notes after the results.", "structure": {"cell": {"a": 15.208, "c": 10.098}, "sites": [["Pr", "3a", 0, 0, 0], ["Pr", "18f", 0.0515, 0.1738, 0.3343], ["Al", "3b", 0, 0, 0.5], ["Br", "18f", 0.0256, 0.5936, 0.1685], ["Br", "18f", 0.0544, 0.188, 0.8467]], "relaxed_in": "r²SCAN+rVV10", "starting_structure": "a calculated one from the Alexandria database"}, "values": {"band_gap_eV": 0.0}, "ground_state": {"method": "r²SCAN+rVV10", "program": "our DFT code", "energy_above_hull_meV_per_atom": 36, "band_gap_eV": 0.0, "magnetic_order_without_4f_moments": "none"}, "notes_on_the_results": {"notes": ["The remaining notes are on the crystal's structure and ground state.", "In our runs, under 1% of the halogen-rich crystals that began from a measured structure were metals without moments. So the real crystal may distort, split its valences or take moments, and have a gap, though HSE06 seldom opened one in such a metal's own structure."]}, "run_times": {"this_property": ["Our DFT code, HSE06 single point with band energies (20 atoms, 3×3×3 k-mesh, bands at 6 k-points): 4.3 min on 32 vCPUs (Intel Xeon)."]}}